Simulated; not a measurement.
{"series": "The resistance of grain boundaries in Rh (fcc): symmetric tilt about [1-10]", "what_changes": "the tilt angle, which is 0° on (001). A member keeps its usual name, which may be another description of the same boundary.", "about": "These values are gathered from the members' own records, and the series may have further members that aren't given here. A pair of members is compared in the methods that have both. The methods disagree on it if two put it in opposite orders, each by more than any stated margin, and it's otherwise too close to tell if one is within that margin. Signs are counted likewise. A percentage is null where the mean size is within the margin. Agreement between methods doesn't show that they're right.", "quantities": [{"quantity": "the specific resistance at 300 K, in fΩ m²", "methods_and_checks": ["Landauer transmission from plane-wave DFT, in r²SCAN, PBEsol and LAK (the meta-GGA of Lebeda, Aschebrock and Kümmel), across one flat, ordered boundary that r²SCAN relaxed from potentials' proposals. The resistance leaves out the perfect crystals' ballistic one. This method missed its lab check. As a share of what measured polycrystals show for each boundary crossed, which is itself uncertain by up to twofold, the median resistance of clean coincidence boundaries was about 90% in Al, 20% in Cu and 20% in Ni. Against less certain measurements it was about 50% in Au and 80% in Mo. Aluminium's coherent twin resisted 9 times as much as in its one measurement, in each of two programs. Earlier studies by this method missed too, as real boundaries in bulk metals resisted more than the calculated ones."], "members": [{"member": "Σ51 (117)[1-10] symmetric tilt boundary, at 22.8°", "r²SCAN": 0.401, "PBEsol": 0.407, "LAK": 0.391}, {"member": "Σ19 (116)[1-10] symmetric tilt boundary, at 26.5°", "r²SCAN": 0.405, "PBEsol": 0.415, "LAK": 0.392}, {"member": "Σ9 (114)[1-10] symmetric tilt boundary, at 38.9°", "r²SCAN": 0.409, "PBEsol": 0.418, "LAK": 0.399}, {"member": "Σ57 (227)[1-10] symmetric tilt boundary, at 44.0°", "note": "Its disturbed atoms lie in separate layers, or spread over more than 9 Å, so it may include a fault beside the named boundary, and its values are those of the whole.", "r²SCAN": 0.326, "PBEsol": 0.336, "LAK": 0.316}, {"member": "Σ11 (113)[1-10] symmetric tilt boundary, at 50.5°", "r²SCAN": 0.194, "PBEsol": 0.201, "LAK": 0.186}, {"member": "Σ33 (225)[1-10] symmetric tilt boundary, at 59.0°", "note": "Few or none of the search's random starts led straight to this form, so a lower one may well exist.", "r²SCAN": 0.39, "PBEsol": 0.402, "LAK": 0.374}, {"member": "Σ67 (337)[1-10] symmetric tilt boundary, at 62.4°", "note": "Few or none of the search's random starts led straight to this form, so a lower one may well exist.", "r²SCAN": 0.303, "PBEsol": 0.315, "LAK": 0.289}, {"member": "Σ3 (112)[1-10] symmetric tilt boundary, at 70.5°", "r²SCAN": 0.368, "PBEsol": 0.386, "LAK": 0.348}, {"member": "Σ43 (335)[1-10] symmetric tilt boundary, at 80.6°", "note": "Few or none of the search's random starts led straight to this form, so a lower one may well exist.", "r²SCAN": 0.413, "PBEsol": 0.424, "LAK": 0.396}, {"member": "Σ17 (223)[1-10] symmetric tilt boundary, at 86.6°", "note": "In the transmission's longer slab r²SCAN leaves a force of 0.11 eV/Å on a relaxed atom.", "r²SCAN": 0.368, "PBEsol": 0.374, "LAK": 0.36}, {"member": "Σ99 (557)[1-10] symmetric tilt boundary, at 90.6°", "note": "In the transmission's longer slab r²SCAN leaves a force of 0.10 eV/Å on a relaxed atom.", "r²SCAN": 0.332, "PBEsol": 0.342, "LAK": 0.32}, {"member": "Σ57 (445)[1-10] symmetric tilt boundary, at 97.0°", "r²SCAN": 0.235, "PBEsol": 0.242, "LAK": 0.226}, {"member": "Σ3 (111)[1-10] symmetric tilt boundary, at 109.5°", "r²SCAN": 0.0735, "PBEsol": 0.0775, "LAK": 0.0671}, {"member": "Σ11 (332)[1-10] symmetric tilt boundary, at 129.5°", "r²SCAN": 0.321, "PBEsol": 0.329, "LAK": 0.312}, {"member": "Σ59 (553)[1-10] symmetric tilt boundary, at 134.0°", "r²SCAN": 0.376, "PBEsol": 0.385, "LAK": 0.363}, {"member": "Σ9 (221)[1-10] symmetric tilt boundary, at 141.1°", "r²SCAN": 0.407, "PBEsol": 0.409, "LAK": 0.398}, {"member": "Σ27 (552)[1-10] symmetric tilt boundary, at 148.4°", "r²SCAN": 0.437, "PBEsol": 0.44, "LAK": 0.427}, {"member": "Σ19 (331)[1-10] symmetric tilt boundary, at 153.5°", "r²SCAN": 0.447, "PBEsol": 0.453, "LAK": 0.438}, {"member": "Σ33 (441)[1-10] symmetric tilt boundary, at 159.9°", "note": "Few or none of the search's random starts led straight to this form, so a lower one may well exist. The bicrystal in which it was searched was distorted even in its grains' middles, so thicker grains may have another form.", "r²SCAN": 0.397, "PBEsol": 0.407, "LAK": 0.386}, {"member": "Σ51 (551)[1-10] symmetric tilt boundary, at 163.9°", "r²SCAN": 0.412, "PBEsol": 0.418, "LAK": 0.4}, {"member": "Σ99 (771)[1-10] symmetric tilt boundary, at 168.5°", "note": "Few or none of the search's random starts led straight to this form, so a lower one may well exist.", "r²SCAN": 0.374, "PBEsol": 0.383, "LAK": 0.362}], "agreement": {"margin": 0.02, "all methods": {"on_each_member's_sign": {"agree": 21, "disagree": 0}, "on_each_pair's_order": {"agree": 167, "disagree": 0, "too_close_to_tell": 43}}, "PBEsol against r²SCAN": {"on_each_member's_sign": {"agree": 21, "disagree": 0}, "on_each_pair's_order": {"agree": 168, "disagree": 0, "too_close_to_tell": 42}, "mean_difference": 0.00833, "mean_absolute_difference_as_percent_of_the_mean_size": 2.4, "mean_absolute_difference_in_changes_between_members_as_percent_of_their_mean_size": 4.4}, "LAK against r²SCAN": {"on_each_member's_sign": {"agree": 21, "disagree": 0}, "on_each_pair's_order": {"agree": 170, "disagree": 0, "too_close_to_tell": 40}, "mean_difference": -0.0114, "mean_absolute_difference_as_percent_of_the_mean_size": 3.2, "mean_absolute_difference_in_changes_between_members_as_percent_of_their_mean_size": 4.0}}}]}